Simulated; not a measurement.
{"formula": "BaAgAs", "space_group": "I4_1md", "property": "spin–orbit splittings at the band edges", "method": {"name": "r²SCAN with spin–orbit coupling", "program": "dft", "known_error": "In our tests on 11 semiconductors with no atom heavier than tellurium, r²SCAN's split-off energies were typically 5% under the measured ones (in Carrier and Wei, arXiv:cond-mat/0403409), while its gaps are usually too narrow, and its spin splittings have had only one test against measurement (Sakano et al., arXiv:1205.3005)."}, "notes": ["The bands, and so the gap, were made self-consistent with spin–orbit coupling, with no atom moved.", "Coordinates of k are in the reciprocal axes of the conventional cell."], "caution": "Some of these results are doubtful; see the notes after them.", "values": {"r²SCAN_gap_without_the_coupling_eV": 0.23, "r²SCAN_gap_with_the_coupling_eV": 0.22, "valence_top_at": "near k = (0.4, 0, 0.98)", "conduction_bottom_at": "Γ", "valence_spin_splitting_meV": 18, "conduction_spin_splitting_meV": 0, "conduction_spin_splitting_coefficient_α_eV_Å": 0.25}, "structure": {"cell": {"a": 4.553, "c": 15.864}, "sites": [["Ba", "4a", 0, 0, 0], ["Ag", "4a", 0, 0, 0.4156], ["As", "4a", 0, 0, 0.5825]], "relaxed_in": "r²SCAN+rVV10", "starting_structure": "a calculated one from the Alexandria database"}, "ground_state": {"method": "r²SCAN+rVV10", "program": "dft", "energy_above_hull_meV_per_atom": 42, "magnetic_order": "none"}, "notes_on_the_results": {"notes": ["r²SCAN's gap with the coupling, 0.22 eV, is well under HSE06's with spin–orbit coupling, 0.54, which can make the spin splittings many times too large.", "Without the coupling, neither edge is a threefold level that lies clear of the other bands, so no split-off energy is given.", "Spins at the valence edge: the band's two branches lie 18 meV apart. The edge is a valley away from the k-points at which time reversal makes them meet, so it has no linear coefficient. Of such points the band comes nearest to the edge at Γ, 77 meV lower, near which its branches part by 2αk, with α of 0.12 eV Å across [0 0 1] and next to nothing along it.", "Spins at the conduction edge: the band's two branches lie within 1 meV of each other. Near Γ they part by 2αk, with a linear coefficient α of 0.25 eV Å across [0 0 1] and next to nothing along it. The spins circle round the point at right angles to k, in Rashba's pattern. Their component along any one axis makes up at most 50% of their squared length, with each direction of k weighted by its splitting squared. Rashba's pattern makes up 100% of the spins' squared length, with the same weights.", "The remaining notes are on the crystal's structure and ground state.", "The crystal lies 42 meV per atom above another structure of this formula, a measured one (COD 7209304) in space group P6_3/mmc.", "In r²SCAN+rVV10, a gap as narrow as this crystal's is often half the real one, or less."]}, "run_times": {"this_property": ["r²SCAN single point, 2 runs (6 atoms): 6 s (75 k-points) and 10 s (243 k-points) on 4 vCPUs.", "r²SCAN single point with band energies, 2 runs (6 atoms, 147 k-points): 10 s (bands at 21 k-points) and 19 s (bands at 88 k-points) on 4 vCPUs (Intel Xeon).", "r²SCAN+SOC single point with band energies (6 atoms, 100 k-points, with a search for the band edges over many further k-points): 18 s on 16 vCPUs (AMD EPYC).", "Together these used 7.8 vCPU-minutes."]}}